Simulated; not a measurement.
{"title": "Cl• breaking the Si–Si dimer bond of (*Si)₂(*SiH)SiCl, on Si(100)-(2×1), with one H on each dimer atom", "sort": "a radical's attack on a dimer bond", "process": "chemical etching, by neutral molecules or atoms in a vacuum, with no ions, light or solvent", "equation": "(*Si)₂(*SiH)SiCl + Cl(g) → Si49–Cl81–Si52, with the radical bridging the two atoms whose bond has parted", "notation": "A star marks an atom that is bound to the rest of the solid, a dot a dangling bond, and (g) one molecule or atom in the gas.", "surface": "Si(100)-(2×1), with one H on each dimer atom. On the reacting Si atom, Cl took the place of H.", "molecules": ["Cl, chlorine atom"], "series": [{"series": "A radical breaks one of a surface atom's bonds (the etchant: Cl; the surface: Si(100)-(2×1), with one H on each dimer atom; the site: 1; the atom's end groups: Cl; the atom's bonds to the solid: 3; the atom that the radical attacks: the reacting one; the kind of bond: one to the solid)", "what_changes": "the bond", "here": "to *SiH (a dimer bond)"}, {"series": "A radical breaks one of a surface atom's bonds (the etchant: Cl; the atom's end groups: Cl; the atom's bonds to the solid: 3; the atom that the radical attacks: the reacting one; the kind of bond: one to the solid)", "what_changes": "the surface and its site, and where an atom has unlike bonds the one that breaks", "here": "Si(100)-(2×1), with one H on each dimer atom; site 1; (*Si)₂(*SiH)SiCl; bond to *SiH (a dimer bond)"}, {"series": "A radical breaks one of a surface atom's bonds (the etchant: Cl; the surface: Si(100)-(2×1), with one H on each dimer atom; the site: 1; the atom's end groups at first: Cl; the atom that the radical attacks: the reacting one; the kind of bond: one to the solid; the earlier steps' gas: HCl)", "what_changes": "the number of earlier steps on that atom, and where an atom has unlike bonds the one that breaks", "here": "0, (*Si)₂(*SiH)SiCl, bond to *SiH (a dimer bond)"}, {"series": "A radical breaks one of a surface atom's bonds (the etchant: X; the surface: Si(100)-(2×1), with one H on each dimer atom; the site: 1; the bond: to *SiH (a dimer bond); the atom's end groups: X; the atom's bonds to the solid: 3; the atom that the radical attacks: the reacting one)", "what_changes": "the halogen X", "here": "Cl"}], "method": {"slab": "The slab was cut from the bulk crystal, with 7 atomic layers and an H-capped back. The lowest 2 layers and their H are held. For this record DFT relaxed all but the 32 held atoms of the slab's 80 (Si₅₆H₂₃Cl), in a periodic cell of 10.87 by 10.87 Å at 90° (1.18 nm²) that is 27.5 Å high.", "dft": "Plane-wave PAW DFT, with a cutoff of 510 eV (around which the plane waves fade out), a 2×2 mesh of k-points shifted from Γ by 0.5 and 0.5 of a step, Gaussian smearing of 0.01 eV and a dipole correction. Each gas is one molecule in a box, at the same cutoff. Structures were converged on r²SCAN+rVV10's own forces, to 0.03 eV/Å unless a doubt says otherwise, by our optimiser, in which a learned potential only chooses the next point. Each energy is then a single point with a search for lower electronic states, magnetic ones included. The values in HSE06-D3(BJ), rev-vdW-DF2 and RPBE are such single points on r²SCAN+rVV10's structures, and not those methods' own minima or saddles. RPBE has no dispersion term, so can put a state that dispersion binds, as it does a large adsorbed molecule, far too high.", "search": "Paths were searched with the potential PET-MAD (PET-MAD-S 1.6, learned from r²SCAN without spin), with D3(BJ) added. From 1 choice of reacting atoms it relaxed 96 poses with the bonds half made, tried to climb from 3 of them to saddles, and drove the bonds from 10 other starts, and found 10 paths, repeats included. One of the lowest paths was then tried in DFT. A path, or another reaction altogether, may exist. Beside those counts, a second search from 22 new starts, with another learned potential, offered DFT no further path. Paths that begin after some other reaction were refused. Products with no other broken bond were also sought from every side of the bond. In a further try DFT led the etchant to the bond along 5 open lines, which PET-MAD had helped to choose. On a line, one of the etchant's atoms was held near points 0.2 Å apart while the rest relaxed roughly, and was then let go. Saddles were sought freely from the humps of any line that ended as asked. Of 5 starts, 2 gave the step's new bonds with no other change, and 3 took the etchant to another atom or bond. That gave no whole path that could be used.", "zero_point_terms": "They are harmonic, from the vibrations of 9 atoms at and around the reacting bonds, with all the others held.", "warnings": "The optimiser's points go through the program's interface for dynamics, which can warn of a trajectory's energy whenever the search jumps to an unrelated structure. A real change of electronic state at a given structure shows against its single point, and is then listed as a doubt."}, "known_errors": ["For five abstractions of H from silanes and germane by H or Br atoms in the gas, whose measured activation energies are 0.03 to 0.22 eV, r²SCAN+rVV10 and HSE06-D3(BJ) gave no barrier, and CCSD(T) on r²SCAN+rVV10's paths was 67% too low, so all missed our mark. The highest step of one atom's removal didn't predict the measured activation energies of eight whole etches of Si and SiO₂, and missed our mark. Three of those, all by halogens or their atoms, had a stage for which no path to a stable product was found, and the other five were off by 0.8 eV on average (about 80%).", "In a random 44 steps with a whole barrier, a harder search from another seed moved that by a mean 0.04 eV (3%), and lowered no highest saddle by over 0.05 eV, but in two it found only a barrier 0.3 or 0.5 eV (5 or 48%) higher. Of eight with a partial or stray path, it lowered one by 1.05 eV (75% of those barriers' mean). Of 11 with no barrier, it gave a saddle in one. ", "Energies are electronic ones, extrapolated to no smearing, with no zero-point, thermal or entropy terms and no spin–orbit coupling. They hold for this slab and coverage, and the slab's size wasn't varied for this case.", "So the lack of a path doesn't show that this step is hard."], "doubts": ["Semilocal DFT spreads an unpaired electron too widely, which usually lowers a radical's barriers, and can remove them.", "Spin–orbit coupling is left out. It lowers a free halogen atom more than a bound one, so energies from the gas are too low, slightly for Cl and most for I.", "This is the flat monohydride, whereas a wafer that was last cleaned in HF is rougher and richer in H.", "Some of these results are doubtful; see the notes after them."], "reacting_bonds": {"mechanism_searched": "The radical binds to the reacting Si atom, and the bond parts. An attack on the bond's other atom is another step.", "where_the_product's_search_began": "directly", "bonds_to_form": ["Si49–Cl81"], "bonds_to_break": ["Si49–Si52"]}, "outcome": "No path for this step was found, so the barrier is unknown. The search ended thus: “The etchant had already reacted where the path began.” The product is the lowest that a separate search with the potential found, relaxed by DFT. That was the first search's, and a lower one was then found. One line along which DFT led the etchant ended with the step's bonds made and parted, but only after the etchant had bound to another atom and been led on from there.", "values": [{"quantity": "barrier", "definition": "No path was found.", "eV": null}, {"quantity": "reaction energy", "definition": "The energy of the surface after the step less that of the reactants apart. It's negative where the step releases energy.", "eV": {"r²SCAN+rVV10": -1.63, "HSE06-D3(BJ)": -1.54, "rev-vdW-DF2": -1.7, "RPBE": -1.01}, "agreement": "The slab's 3 methods with dispersion agree on the sign, and span 0.16 eV, or 10% of r²SCAN+rVV10's value. RPBE, without dispersion, has the same sign as r²SCAN+rVV10.", "zero_point_term_to_add_eV": {"r²SCAN+rVV10": 0.03}}, {"quantity": "reaction energy to the lowest product found", "definition": "The step's energy, to the lowest product found, which DFT reached at the end of one of the further try's lines. No path to that product is given. This case's series take this value. Its route or site: directly. In it Si49 is bonded to Cl80, Cl81, Si41 and Si48; Si52 is bonded to H75, Si43 and Si44; Cl81 is bonded to Si49. Unlike in the equation, its radical doesn't bridge the parted bond.", "eV": {"r²SCAN+rVV10": -1.9, "HSE06-D3(BJ)": -1.88, "rev-vdW-DF2": -1.85, "RPBE": -1.23}, "agreement": "The slab's 3 methods with dispersion agree on the sign, and span 0.05 eV, or 3% of r²SCAN+rVV10's value. RPBE, without dispersion, has the same sign as r²SCAN+rVV10."}], "states": {"about": "All of these are r²SCAN+rVV10's, unless a key names another method. An atom's number is its place in the cell, and a bonded neighbour is any atom within about 1.3 times the sum of the covalent radii, which at a saddle can be a mere contact. Energies count from the surface before the step, with any arriving gas far away. Stiff vibrations are the harmonic ones above 1300 cm⁻¹, of the atoms around the reacting bonds alone. Bader's charges are left out where their basins were doubtful, and on a slab with covalent bonds between like atoms, where their signs can mislead. Löwdin's are on another scale, and are too positive by the electrons that their orbitals miss, as their mean shows. Atoms' moments are Hirshfeld's. A slab's gap and edges are those of the whole thin slab at its k-points, surface states and underside included, so they aren't the material's own. Those points omit Γ, so they can overstate even the slab's gap, and serve only to compare states. The dipole is the whole cell's, and is positive where its positive end is on top.", "in_order": [{"state": "the surface before the step", "is": "a minimum", "lengths_Å": {"Si49–Si52": 2.41}, "stiff_vibrations_per_cm": [2164], "bonded_neighbours_Å": {"Si49": "Cl80 2.08, Si48 2.35, Si41 2.35, Si52 2.41", "Si52": "H75 1.49, Si43 2.35, Si44 2.35, Si49 2.41"}, "loewdin_charges_e": {"Si49": 0.37, "Si52": 0.14, "mean of all atoms": 0.04}, "gap_eV": {"r²SCAN+rVV10": 1.67, "HSE06-D3(BJ)": 2.1}, "band_edges_from_the_vacuum_eV": {"r²SCAN+rVV10": {"highest_filled": -5.45, "lowest_empty": -3.78}, "HSE06-D3(BJ)": {"highest_filled": -5.7, "lowest_empty": -3.61}}, "dipole_e_Å": -0.1}, {"state": "the arriving gas", "is": "an atom of Cl", "bonded_neighbours_Å": {"Cl81": "none"}, "loewdin_charges_e": {"Cl81": 0.01, "mean of all atoms": 0.01}, "moments_muB": {"molecule": 1.0, "Cl81": 1.0}}, {"state": "the surface after the step", "is": "a minimum", "energy_eV": -1.63, "lengths_Å": {"Si49–Cl81": 2.33, "Si49–Si52": 3.79}, "stiff_vibrations_per_cm": [2181], "bonded_neighbours_Å": {"Si49": "Cl80 2.06, Cl81 2.33, Si48 2.31, Si41 2.31", "Si52": "H75 1.49, Cl81 2.26, Si44 2.32, Si43 2.32", "Cl81": "Si52 2.26, Si49 2.33"}, "loewdin_charges_e": {"Si49": 0.57, "Si52": 0.4, "Cl81": -0.1, "mean of all atoms": 0.04}, "gap_eV": {"r²SCAN+rVV10": 0.0, "HSE06-D3(BJ)": 0.0}, "dipole_e_Å": 0.12, "other_bonds_since_the_reactants": "Si52–Cl81 formed"}]}, "structures": {"about": "Positions in Å of the reacting groups and the atoms that hold them, with the vacuum along +z. The minima and saddles are r²SCAN+rVV10's. The slab is periodic in its plane, so two bonded atoms may be printed a cell apart.", "the surface before the step": "Si41 4.16 6.73 13.71; Si43 4.00 1.43 13.73; Si44 6.72 4.15 13.73; Si48 1.42 4.00 13.72; Si49 3.23 4.93 14.91; Si52 4.93 3.22 14.94; H75 5.28 2.87 16.35; Cl80 2.68 5.47 16.84", "the surface after the step": "Si41 4.19 6.79 13.68; Si43 3.98 1.36 13.68; Si44 6.80 4.17 13.68; Si48 1.36 3.97 13.68; Si49 2.77 5.39 14.84; Si52 5.44 2.71 14.87; H75 6.12 2.04 16.01; Cl80 1.85 6.30 16.44; Cl81 4.13 4.03 16.16"}, "notes_on_the_results": {"doubts": ["One of the potential's lowest adsorbed complexes reacted as DFT relaxed it, by this step or another, so there may be a way with no barrier.", "In the surface after the step the total moment doesn't fit the number of electrons, since levels are partly filled over the k-points. That is no true spin state of one reacting site."]}, "run_times": ["r²SCAN+rVV10 relaxation, with the learned potential PET-MAD choosing the steps, 16 runs (80 to 81 atoms): 30 to 536 s each on 16 vCPUs (AMD EPYC, Intel Xeon).", "r²SCAN+rVV10 single point, with a search for lower electronic states, 16 runs (80 to 81 atoms): 60 to 293 s each on 16 vCPUs (AMD EPYC, Intel Xeon).", "search for the step's paths with the learned potential PET-MAD and D3(BJ), 2 runs (81 atoms): 247 to 468 s each on 16 vCPUs (AMD EPYC).", "starts for a second search with the learned potential PET-MAD and D3(BJ), 2 runs (81 atoms): 163 to 205 s each on 8 vCPUs (AMD EPYC).", "searches for saddles and their ends with a learned potential, and not DFT, 2 runs (81 atoms): 57 to 64 s each on one shared H100.", "r²SCAN+rVV10 relaxation of a molecule in the DFT code, with the learned potential PET-MAD choosing the steps (1 atoms): 75 s on 8 vCPUs (AMD EPYC).", "r²SCAN+rVV10 single point of a molecule in the DFT code, with a search for lower electronic states (1 atoms): 127 s on 8 vCPUs (AMD EPYC).", "r²SCAN+rVV10 search for saddles and their ends in the DFT code, with the learned potential PET-MAD choosing the steps, 2 runs (81 atoms): 1,860 to 7,100 s each on 16 vCPUs (AMD EPYC, Intel Xeon).", "search for the lowest product with the learned potential PET-MAD and D3(BJ), 2 runs (81 atoms): 104 to 161 s each on 16 vCPUs (AMD EPYC).", "rev-vdW-DF2 single point of a molecule in the DFT code, with a search for lower electronic states (1 atoms): 102 s on 8 vCPUs (AMD EPYC).", "RPBE single point of a molecule in the DFT code, with a search for lower electronic states (1 atoms): 35 s on 8 vCPUs (AMD EPYC).", "HSE06-D3(BJ) single point of a molecule in the DFT code, with a search for lower electronic states (1 atoms): 33 s on 8 vCPUs (AMD EPYC).", "rev-vdW-DF2 single point, with a search for lower electronic states, 5 runs (80 to 81 atoms): 42 to 133 s each on 16 vCPUs (AMD EPYC, Intel Xeon).", "RPBE single point, with a search for lower electronic states, 5 runs (80 to 81 atoms): 38 to 86 s each on 16 vCPUs (AMD EPYC).", "HSE06-D3(BJ) single point, with a search for lower electronic states, 4 runs (80 to 81 atoms): 13 to 26 s each on one H200.", "r²SCAN+rVV10 force constants by finite differences in the DFT code, 4 runs (80 to 81 atoms): 362 to 1,031 s each on 16 vCPUs (AMD EPYC, Intel Xeon).", "r²SCAN+rVV10 force constants by finite differences in the DFT code (1 atoms): 80 s on 8 vCPUs (AMD EPYC).", "search for open lines to the bond with the learned potential PET-MAD and D3(BJ) (81 atoms): 886 s on 16 vCPUs (AMD EPYC).", "r²SCAN+rVV10 search for a direct attack in the DFT code, with the learned potential PET-MAD choosing the steps, 5 runs (81 atoms): 572 to 6,633 s each on 16 vCPUs (AMD EPYC, Intel Xeon).", "search for an intact product with the learned potential PET-MAD and D3(BJ) (81 atoms): 160 s on 16 vCPUs (Intel Xeon).", "HSE06-D3(BJ) single point, with a search for lower electronic states (81 atoms): 392 s on 16 vCPUs (Intel Xeon)."]}